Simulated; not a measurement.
{"formula": "Sr2MgTeO6", "space_group": "C2/m", "property": "doping limits", "method": {"name": "r²SCAN supercells of the charged native defects, at one k-point, corrected for their size, and set against HSE06's band edges", "program": "VASP 6.6.1, with our DFT code for the band edges and the permittivity, and pydefect 0.10.1 for the correction", "known_error": "Where two crystals' limits differed by 0.75 eV or more, the one with the lower value had reached the higher measured carrier density in 26 of 26 p-type pairs, mostly against three oxides, and 36 of 47 n-type ones, and in wide gaps the limits can be too hopeful by 0.7 eV or more."}, "notes": ["The limits are from vacancies of Sr, Mg, Te and O; the vacancy of a whole TeO₆ ion; interstitial Sr, Mg, Te and O; the antisites O on Sr, O on Mg, O on Te, Sr on O, Mg on O, Te on O, Te on Sr, Te on Mg, Sr on Te and Mg on Te. Net charges are in brackets, with any spin. With its electrons paired, each is taken at its usual charges, or, if it has none, at growing charges of both signs, up to one that is too great for it, and beyond 4 only as far as its ions' full charges lead. Unpaired electrons are tried where one of those states has a level for them. A listed state needn't be the defect's stable one anywhere in the gap, and at a high charge may include carriers that the host traps beside it. No molecular ion was calculated as an interstitial. The supercell has 60 atoms, and its images lie 9.7 Å apart. There, at one mean-value k-point, away from Γ, VASP relaxed 142 defect structures with PBEsol, and then, with r²SCAN, each defect's best at each charge that it held. A relaxation stops, often at its first step in the second functional, once it is predicted to gain under 4 meV more in the first or 8 meV in the second, and that gain is counted. One that runs out of steps may have up to 50 meV left. The size correction (after Kumagai and Oba) uses a static permittivity of 12.9 to 15.8 by axis.", "A limit is the Fermi level at which the first of these native defects costs nothing, and says nothing of whether a dopant dissolves or is shallow.", "The remaining notes are on the crystal's structure and ground state.", "The gap in r²SCAN is typically 20 to 30% too narrow, by our tests."], "caution": "Some of these results are doubtful; see the notes after them.", "values": {"host_band_gap_eV": 4.58, "p_type_limit_above_valence_band_eV": null, "n_type_limit_below_conduction_band_eV": 0.61, "growth_for_these_limits": "the best for each doping"}, "structure": {"cell": {"a": 9.694, "b": 5.596, "c": 5.63, "beta": 125.43}, "sites": [["Sr", "4i", 0.2499, 0, 0.7481], ["Mg", "2a", 0, 0, 0], ["Te", "2d", 0, 0.5, 0.5], ["O", "4i", 0.2594, 0, 0.2133], ["O", "8j", 0.024, 0.2584, 0.2842]], "relaxed_in": "r²SCAN", "starting_structure": "a calculated one from the Materials Project"}, "ground_state": {"method": "r²SCAN", "program": "our DFT code", "energy_above_hull_meV_per_atom": 0, "magnetic_order": "none"}, "notes_on_the_results": {"notes": ["Aligned by the mean electrostatic potential, HSE06's valence-band top lies 0.84 eV below r²SCAN's, and its conduction-band bottom 0.27 eV above r²SCAN's, whose gap is 3.47 eV with the supercell's settings. These values leave out spin–orbit coupling, which hardly changes the ground state's gap. The chemical potentials are bounded by the crystal's competing phases, calculated in our DFT code with r²SCAN at 0 K, and by O₂ at 1000 K and 1 bar, with free energies from CODATA and the NIST-JANAF tables. Any lower form of its own formula is ignored.", "p-type limit: not settled, since a calculation gave no energy for Te on Sr (2+), which might pin first. The structures that did settle put it at 0.79 eV or more, counted from the valence-band top into the gap. With the Fermi level at that value, the O vacancy (2+) costs nothing. This is with chemical potentials, counted from the elements at 0 K, of −4.95 eV for Sr, −4.85 eV for Mg, −4.14 eV for Te and −1.10 eV for O, in equilibrium with O₂ gas at 1000 K and 1 bar, solid Sr₃TeO₆ from the Materials Project and solid MgO from the Materials Project.", "In that growth, with the Fermi level at the valence-band top, the formation energies, in the order in which the donors would pin it, are −1.59 eV for the O vacancy (2+), −2.49 eV for Te on Mg (4+), −0.33 eV for Te on Mg (3+, spin 1/2), 0.71 eV for Mg on O (4+), 2.05 eV for Te on O (6+), 0.45 eV for the O vacancy (+, spin 1/2), 2.24 eV for Sr on O (4+), 1.16 eV for interstitial Mg (2+), 1.23 eV for Te on Mg (2+), 3.15 eV for Te on O (5+, spin 1/2), 3.02 eV for Mg on O (3+, spin 1/2), 4.99 eV for interstitial Te (4+), 3.87 eV for Sr on O (3+, spin 1/2), 6.16 eV for Te on O (4+), 3.58 eV for interstitial Sr (2+), 5.82 eV for O on Te (3+, spin 3/2), 4.35 eV for Mg on O (2+), 7.34 eV for interstitial Te (3+, spin 1/2), 7.78 eV for Te on O (3+, spin 1/2), 5.71 eV for Sr on O (2+), 7.13 eV for O on Mg (2+), 8.71 eV for Te on O (2+), 11.03 eV for O on Te (2+), 6.73 eV for O on Mg (+, spin 1/2), 7.71 eV for Mg on O (+, spin 1/2), 8.33 eV for O on Te (+, spin 1/2) and 10.33 eV for Te on O (+, spin 1/2). Where a defect costs more at a greater charge, by these energies it never takes that charge with the Fermi level in the gap. For the TeO₆ vacancy (6+), a lower form of Sr on O (4+), a lower form of Mg on O (4+), a lower form of Mg on O (3+, spin 1/2), a lower form of Te on O (4+), a lower form of Te on O (6+) and Te on O (8+) there is only a rough estimate from PBEsol, by which each would pin the Fermi level later. Around the O vacancy (2+), its nearest Te (at first 1.92 Å away) moves about 0.15 Å outwards, and its nearest Mg (at first 2.07 Å away) moves about 0.2 Å outwards.", "n-type limit: 0.61 eV, counted from the conduction-band bottom into the gap. With the Fermi level there, the Mg vacancy (2−) costs nothing. This is in the growth that favours n-type doping most, with chemical potentials, counted from the elements at 0 K, of −3.69 eV for Sr, −3.59 eV for Mg, −0.39 eV for Te and −2.35 eV for O, in equilibrium with solid Sr₃TeO₆ from the Materials Project, solid MgO from the Materials Project and solid SrTe from the Materials Project.", "In that growth, with the Fermi level at the conduction-band bottom, the formation energies, in the order in which the acceptors would pin it, are −1.22 eV for the Mg vacancy (2−), −2.24 eV for Mg on Te (4−), −0.70 eV for the Sr vacancy (2−), −0.27 eV for Mg on Te (3−, spin 1/2), 1.53 eV for the Te vacancy (6−), 1.88 eV for Sr on Te (4−), 2.62 eV for the Te vacancy (5−, spin 1/2), 5.65 eV for O on Te (6−), 3.91 eV for O on Sr (4−), 2.13 eV for interstitial O (2−), 5.85 eV for O on Te (5−, spin 1/2), 3.54 eV for Sr on Te (3−, spin 1/2), 4.00 eV for O on Sr (3−, spin 1/2), 6.16 eV for Mg on O (4−), 6.44 eV for O on Mg (4−), 6.90 eV for O on Te (4−), 3.53 eV for O on Mg (2−), 7.15 eV for Te on O (4−), 5.38 eV for O on Mg (3−, spin 1/2), 3.68 eV for O on Sr (2−), 6.50 eV for Mg on O (3−, spin 1/2), 8.00 eV for O on Te (3−, spin 1/2), 6.59 eV for Te on O (2−), 6.81 eV for Mg on O (2−), 3.47 eV for interstitial O (−, spin 1/2), 9.91 eV for O on Te (2−, spin 1), 5.75 eV for O on Mg (−, spin 1/2), 5.80 eV for O on Sr (−, spin 1/2), 7.12 eV for Te on O (−, spin 1/2) and 12.03 eV for O on Te (−, spin 1/2). Where a defect costs more at a greater charge, by these energies it never takes that charge with the Fermi level in the gap. For a lower form of O on Mg (4−), a lower form of O on Te (4−), a lower form of O on Te (6−), Sr on O (2−) and a lower form of Te on O (4−) there is only a rough estimate from PBEsol, by which each would pin the Fermi level later. Around the Mg vacancy (2−), its 6 nearest O (at first 2.07 Å away) move about 0.1 Å outwards.", "HSE06 often falls short in a gap this wide. DD-RSH-CAM, a hybrid whose exact exchange follows the crystal's screening in r²SCAN, puts the band edges 6.4 eV apart, by our DFT code and without spin–orbit coupling. In oxides that is often 0.5 eV or more too wide. With its edges in place of HSE06's, the same defects would give an n-type limit of 1.19 eV. In our tests on four oxides and nitrides, published n-type limits lay within about 0.2 eV of DD-RSH-CAM's, and three p-type ones between the two hybrids'.", "Interstitial Te (6+), interstitial Te (5+), O on Sr (2+), O on Sr (+), O on Mg (4+), O on Mg (3+), O on Te (4+), Te on Sr (4+) and Te on Sr (3+) are left out, since each doesn't hold that charge here, and takes electrons from the valence band or from distant atoms. O on Te (8−), Sr on O (4−), Mg on O (−) and Te on O (3−) are left out, since each doesn't hold that charge here, and gives electrons to the conduction band or to distant atoms. Whether a defect holds a charge was tested only in PBEsol or r²SCAN, so a state that is left out might be held with the Fermi level between r²SCAN's band edge and HSE06's. One of the runs for each of O on Sr (4−), O on Te (8−) and Mg on O (4−) gave no usable energy, so a cheaper form may have been missed. A hole or an electron in a wide orbital that is made of a band's own states is taken to move with that band's edge from r²SCAN to HSE06. The formation energies above include that change, which is 1.67 eV for O on Mg (2+), 0.84 eV for O on Mg (+, spin 1/2) and 1.67 eV for O on Te (2+)."]}, "run_times": {"this_property": ["Our DFT code, r²SCAN single point (10 atoms, 4×4×4 k-mesh): 4 s on 4 vCPUs (Intel Xeon 6975P-C).", "Our DFT code, HSE06 single point with band energies (10 atoms, 48 k-points, bands at 2 k-points): 35 s on 16 vCPUs (AMD EPYC).", "Our DFT code, r²SCAN single point with band energies (10 atoms, 162 k-points, bands at 4 k-points): 7 s on 4 vCPUs (AMD EPYC).", "Our DFT code, r²SCAN DFPT Γ-point phonons, permittivity and Born charges with their ground state (10 atoms, 4×4×4 k-mesh, further k-points of its own for the field's response): 88 s on 4 vCPUs (Intel Xeon Platinum 8488C).", "pydefect, finite-size charge corrections, 199 runs: 2 to 4 s each on 4 vCPUs, summing to 7.2 min.", "Our DFT code, r²SCAN DFPT permittivity and Born charges with their ground state (10 atoms, 4×4×4 k-mesh, further k-points of its own for the field's response): 15 s on 4 vCPUs (AMD EPYC).", "Our DFT code, RPA@r²SCAN dielectric matrix at one q-point with its ground state (10 atoms, 4 k-points, 1,117 empty bands, 150 eV screening cutoff): 18 s on 16 vCPUs (Intel Xeon).", "Our DFT code, DD-RSH-CAM single point (10 atoms, 48 k-points): 16 s on 16 vCPUs (AMD EPYC).", "Our DFT code, DD-RSH-CAM's screened stand-in single point with band energies (10 atoms, 48 k-points, bands at 2 k-points): 37 s on 16 vCPUs (AMD EPYC).", "Its runs, timed or not, include those on the perfect crystal, and any on an element, but not those behind its hull of competing phases."]}}